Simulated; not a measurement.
{"formula": "Cu2MoSe4", "space_group": "I-42m", "property": "dielectric response", "method": {"name": "r²SCAN perturbation theory for the field, and r²SCAN+rVV10 finite displacements for the vibrations, at 0 K", "program": "dft", "known_error": "In our tests against measurements, in r²SCAN, electronic permittivities over 5, in transition metals' compounds, were typically 16% too high (12 crystals), and static ones under 20 in those compounds were 13% off (10, mostly measured at room temperature)."}, "notes": ["In our tests on crystals that have gaps under 1.5 eV and no Pb or Bi, the electronic permittivity was up to 40% off.", "Our six compounds of Cu had electronic permittivities 15 to 38% too high.", "The indices and the reflectance, at normal incidence, hold well below the gap and above the vibrations, and the polarisability is by Clausius and Mossotti's relation. A single permittivity is a mean over directions, and the single index and the reflectance follow from the mean electronic permittivity. The principal indices are listed lowest first, and the birefringence is their spread.", "Tensors have x along a and y in the plane of a and b, and a Born tensor is that of the atom at its site's listed position, with a row for each direction of the field.", "The listed frequencies are harmonic, at Γ and transverse, with each degenerate set given once. Stability away from Γ wasn't calculated.", "The static permittivity is for a cell that keeps its shape, so it leaves out any part from a piezoelectric strain.", "The remaining notes are on the crystal's structure and ground state.", "r²SCAN+rVV10 puts Cu's and Ag's filled d levels too high, so such a compound's gap is typically 0.6 to 1.1 eV too narrow, and can close."], "caution": "Some of these results are doubtful; see the notes after them.", "structure": {"cell": {"a": 5.502, "c": 10.731}, "sites": [["Cu", "4c", 0, 0.5, 0], ["Mo", "2a", 0, 0, 0], ["Se", "8i", 0.2442, 0.2442, 0.1309]], "relaxed_in": "r²SCAN+rVV10", "starting_structure": "a calculated one, made by putting other elements into a structure from the Materials Project or the Crystallography Open Database and relaxing it with the learned potential PET-OMat"}, "values": {"static_permittivity": 8.61, "electronic_permittivity": 8.22, "ionic_permittivity": 0.39, "refractive_index": 2.87, "principal_refractive_indices": [2.596, 2.994, 2.994], "birefringence": 0.399, "reflectance_below_the_gap": 0.233, "electronic_polarisability_Å3_per_formula_unit": 27.4, "static_permittivity_tensor": [[9.44, 0, 0], [0, 9.44, 0], [0, 0, 6.95]], "electronic_permittivity_tensor": [[8.97, 0, 0], [0, 8.97, 0], [0, 0, 6.74]], "born_charges_e": [{"site": "Cu", "mean": 0.09, "tensor": [[0.39, 0, 0], [0, -0.33, 0], [0, 0, 0.22]]}, {"site": "Mo", "mean": 1.8, "tensor": [[2.17, 0, 0], [0, 2.17, 0], [0, 0, 1.07]]}, {"site": "Se", "mean": -0.5, "tensor": [[-0.56, -0.52, -0.95], [-0.52, -0.56, -0.95], [-0.44, -0.44, -0.38]]}], "infrared_active_frequencies_cm-1": [78, 95, 160, 168, 183, 205, 333, 337], "permittivity_that_each_adds": [0.04, 0.04, 0.06, 0.01, 0.0, 0.0, 0.03, 0.21], "other_optical_frequencies_cm-1": [84, 139, 182, 200, 262], "highest_polar_longitudinal_frequency_cm-1": 343}, "ground_state": {"method": "r²SCAN+rVV10", "program": "dft", "energy_above_hull_meV_per_atom": 37, "magnetic_order": "none"}, "notes_on_the_results": {"notes": ["The least direct gap is only 1.25 eV in r²SCAN+rVV10, whose gaps are usually too narrow, so the electronic permittivity and the figures that grow with it may be too large. In our tests r²SCAN's ε∞ was 7% above measurement in GaAs, but 29% in Cu₂O, whose band edge has d states.", "Of the 0.39 that the ions add to the mean permittivity, 0.21 comes from the vibration at 337 cm⁻¹ (kinetic energy 58% Mo and 36% Se), 0.06 from that at 160 cm⁻¹ (66% Se, 22% Cu and 12% Mo) and 0.04 from that at 95 cm⁻¹ (70% Se and 25% Mo). The polar vibrations' mean frequency, weighted by what each adds and taken over inverse squares, is 162 cm⁻¹.", "The lowest optical vibration's kinetic energy is 69% Se and 30% Cu, and the highest one's 58% Mo and 36% Se."]}, "run_times": {"this_property": ["r²SCAN+rVV10 finite-difference Γ-point phonons with their ground state (7 atoms, 147 k-points): 94 s on 16 vCPUs (Intel Xeon).", "r²SCAN DFPT permittivity and Born charges with their ground state (7 atoms, 147 k-points, further k-points of its own for the field's response): 13 s on 16 vCPUs (AMD EPYC).", "Together these used 29 vCPU-minutes."]}}